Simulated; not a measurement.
{"formula": "La3CoSi3", "space_group": "C2/m", "property": "relaxed structure and formation energy", "method": {"name": "r²SCAN", "program": "dft", "known_error": "On magnetic metals in our tests, it missed measured formation enthalpies by 0.08 eV per atom and volumes by 2% on average. Its competing phases and elements may have used any of our builds. Put on one zero, their energies agreed within 0.13 meV per atom in nine of ten, but about one magnetic run in fifty ended in another state."}, "notes": ["The hull is built from a list of measured and predicted phases of these elements, in the same method. Most of those were relaxed by a learned potential and then loosely by DFT, which in a few left the potential's cell as it was.", "In our tests the cohesive energies of 22 transition metals missed by 0.4 eV per atom on average, and a compound carries its elements' errors in proportion.", "The states at the Fermi level are averaged over about 0.1 eV.", "A label such as La1 counts that element's sites, in the structure's order.", "The formation energy is relative to double hcp La, ferromagnetic fcc Co (lower in r²SCAN than its usual form) and diamond Si.", "Our list of phases has no other structure of this formula, so none was compared.", "r²SCAN puts the magnetic metals Cr, Fe and Co too low in energy beside many of their compounds, so one that has been made can seem unstable, most of all where that element is among its competing phases. In our tests, the formation energies of CoSb, Co₂P, Zr₂Co, HfCo₂, FeGe, FeSi and Cr₃Si lay about 0.1 to 0.2 eV per atom above measured ones, but those of Pt's alloys with Cr or Fe (CrPt₃, FePt, FePt₃ and Fe₃Pt) lay about as far below.", "r²SCAN can give a metal moments that are too large, or that the real one lacks, and can choose the wrong order."], "values": {"formation_energy_eV_per_atom": -0.673, "energy_above_hull_meV_per_atom": 64, "cohesive_energy_eV_per_atom": 5.03, "band_gap_eV": 0.0, "states_at_fermi_level_per_eV_per_atom": 0.53, "unenhanced_sommerfeld_coefficient_mJ_per_K2_per_mol_of_atoms": 1.24, "density_g_per_cm3": 5.69, "volume_Å3_per_atom": 23.36, "magnetic_order": "antiferromagnetic", "kind_of_order_is_decided_in_this_method": true, "net_moment_μB_per_formula_unit": 0.0, "dimensions_of_bonding": 3, "is_polar": false, "nearest_neighbours_Å": {"Co–Si": 2.33, "Si–Si": 2.48, "La–Si": 2.99}, "neighbours": {"La1": "7 Si at 3.09 to 3.53 Å, 4 Co (1 at 3.14, 2 at 3.15 and 1 at 3.49 Å) and 5 La at 3.52 to 4.02 Å", "La2": "7 Si at 3.12 to 3.38 Å and 8 La at 3.78 to 4.02 Å", "La3": "6 Si (5 at 2.99 to 3.12 and 1 at 3.52 Å), 2 Co at 3.43 Å and 7 La at 3.78 to 4.02 Å", "Co": "4 Si (1 at 2.33, 2 at 2.39 and 1 at 2.46 Å), 6 La at 3.14 to 3.49 Å and 2 Co at 3.28 Å", "Si1": "3 Co (1 at 2.33 and 2 at 2.39 Å), 6 La at 2.99 to 3.53 Å and 2 Si at 3.40 Å", "Si2": "2 Si at 2.48 and 2.53 Å (114° apart) and 7 La at 3.08 to 3.38 Å", "Si3": "1 Co at 2.46 Å, 1 Si at 2.53 Å (Co–Si–Si 123°) and 7 La at 3.09 to 3.52 Å"}, "lowest_mixture_of_other_formulas": [{"formula": "LaSi", "space_group": "Cmcm", "share_of_atoms": 0.571, "formation_energy_eV_per_atom": -0.809, "structure_is_from": "the Materials Project"}, {"formula": "LaCoSi", "space_group": "P4/nmm", "share_of_atoms": 0.429, "formation_energy_eV_per_atom": -0.642, "structure_is_from": "the Materials Project"}], "energy_above_that_mixture_meV_per_atom": 64}, "structure": {"cell": {"a": 11.485, "b": 4.335, "c": 14.144, "beta": 111.78}, "sites": [["La", "4i", 0.0285, 0, 0.3862], ["La", "4i", 0.1055, 0, 0.9202], ["La", "4i", 0.2499, 0, 0.2262], ["Co", "4i", 0.2634, 0, 0.5902], ["Si", "4i", 0.3287, 0, 0.4528], ["Si", "4i", 0.4017, 0, 0.9234], ["Si", "4i", 0.4365, 0, 0.757]], "relaxed_in": "r²SCAN", "before_relaxation": {"source": "a guess, made by putting other elements into a known structure and scaling its cell", "space_group": "C2/m", "cell": {"a": 10.931, "b": 4.328, "c": 14.15, "beta": 110.64}, "sites": [["La", "4i", 0.027, 0, 0.3822], ["La", "4i", 0.0974, 0, 0.9191], ["La", "4i", 0.2447, 0, 0.2296], ["Co", "4i", 0.2552, 0, 0.5868], ["Si", "4i", 0.3566, 0, 0.4533], ["Si", "4i", 0.3744, 0, 0.9239], ["Si", "4i", 0.4536, 0, 0.7568]]}}, "notes_on_the_results": {"notes": ["DFT reaches this structure both by itself and after a learned potential has taken the relaxation's first steps. No distortion of lower symmetry was looked for, except any that an order of spins or orbitals brings, so the crystal may be unstable against one.", "The relaxed crystal is itself among the listed phases, one built by analogy with a form of Er₃CoSi₃."]}, "run_times": {"relaxation_and_ground_state": ["The learned potential PET-OMat, first guess at the structure, which DFT may not use (14 atoms): 9 s on 4 vCPUs (AMD EPYC).", "r²SCAN single point, 2 runs (14 atoms, 36 k-points, spin-polarised): 27 to 29 s each on 4 vCPUs (AMD EPYC).", "r²SCAN single point, 18 runs: from 9 s (14 atoms, 144 k-points, light settings) to 52 s (28 atoms, 144 k-points, spin-polarised) on 16 vCPUs (AMD EPYC), summing to 8.7 min.", "r²SCAN relaxation, 3 runs (spin-polarised): from 20 s (14 atoms, 54 k-points, 6 steps) to 44 s (28 atoms, 60 k-points, 5 steps) on 16 vCPUs (AMD EPYC), summing to 1.8 min.", "r²SCAN single point with band energies (28 atoms, 144 k-points, bands at 117 k-points, spin-polarised): 2.8 min on 16 vCPUs (AMD EPYC).", "Together these used 3.6 vCPU-hours."]}}